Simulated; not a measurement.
{"material": "amorphous Si₈₀P₂₀ oxide", "family": "silicate glasses and oxynitrides", "design": {"base": "Si", "second": "P", "second_percent": 20, "third": null, "third_percent": 0, "fourth": null, "fourth_percent": 0, "nitrogen": 0}, "nominal_atomic_percent": {"O": 67.74, "P": 6.45, "Si": 25.81}, "method": "The learned potential PET-MAD-S 1.6 cooled 6 melts of about 98 atoms (starting temperature 4300 to 4500 K) at 96 to 99 K/ps, with its pressure corrected to DFT's, to 45% of their starting temperature, and then to 300 K in a few ps. r²SCAN+rVV10 then relaxed each glass's atoms and volume at 0 K. Springs kept the hot anions from pairing. So fast a quench leaves more disorder than a real glass has, and the composition may really crystallise or unmix. VASP then calculated the cells in r²SCAN+rVV10 at one k-point, without spin. A cell counts as relaxed if no force is over 0.15 eV/Å. A learned potential proposes how the ions follow a strain or a field, and directions in which it slides are pinned. That can leave one cell's modulus a fifth too high. The moduli are Voigt's averages, an upper bound. Neighbours are counted within 1.32 times the cation's usual distance to its three nearest anions, and their means are over the cations. The mean bond length averages each kind of bond's median. The formation energy is from the elements' crystals and molecules, whose runs had their own cutoff and k-meshes, with no correction. The electrons' responses are plain r²SCAN's. The spectrum is of independent electrons on a finer mesh, with the empty bands raised by HSE06's shift. Tauc's line is fitted where α is 30,000 to 200,000 per cm, and no gap is given where it ends well below the cells' lowest transitions. The index is at 633 nm, from ε∞ in a finite field, with that spectrum's dispersion.", "check_against_measurements": {"summary": "Against measurements on dense films and bulk glasses of oxides and oxynitrides, this method's mean error, and its root-mean-square error in a change, were: density 1% low and 5% (45 cases); Young's modulus 18% low and 21% (29 cases); index 1% high and 3% (34 cases); dielectric constant κ 3% low and 37% (76 cases); Tauc gap 13% low and 23% (31 cases, and 1 with no value). Over amorphous materials of all sorts, they were 1% high and 2% for 50 bond lengths, and 1% high and 13% for 53 coordination numbers. No formation energy or thermal conductivity was compared.", "properties": {"density": {"bar": "met", "least_change_taken_as_resolved": "12%"}, "Young's modulus": {"bar": "missed, with an error in a change of 21% (23% among films), against a bar of 11% and 64% for predicting no change", "least_change_taken_as_resolved": "26%"}, "refractive index": {"bar": "missed, with an error in a change of 4.1% among films, against a bar of 3.5% and 19% for predicting no change", "least_change_taken_as_resolved": "7%"}, "dielectric constant κ": {"bar": "missed, with an error in a change of 37% (45% among films), against a bar of 15% and 90% for predicting no change", "least_change_taken_as_resolved": "45%"}, "Tauc gap": {"bar": "missed, with an error in a change of 23%, against a bar of 9% and 39% for predicting no change", "least_change_taken_as_resolved": "26%"}, "mean bond length": {"bar": "missed, with an error in a change of 2.7% among films, against a bar of 2% and 22% for predicting no change", "least_change_taken_as_resolved": "4%"}, "mean coordination number": {"bar": "missed, with an error in a change of 13% (15% among films), against a bar of 10% and 69% for predicting no change", "least_change_taken_as_resolved": "17%"}}}, "density_g_per_cm3": {"mean": 2.299, "standard_error": 0.025, "cells": 6}, "youngs_modulus_gpa": {"mean": 60.154, "standard_error": 2.572, "cells": 6}, "refractive_index": {"mean": 1.473, "standard_error": 0.006, "cells": 4}, "static_dielectric_constant": {"mean": 3.956, "standard_error": 0.024, "cells": 4}, "tauc_gap_ev": {"mean": 7.838, "standard_error": 0.031, "cells": 4}, "mean_coordination": {"mean": 4.026, "standard_error": 0.01, "cells": 6}, "mean_bond_length_angstrom": {"mean": 1.606, "standard_error": 0.002, "cells": 6}, "formation_energy_ev_per_atom": {"mean": -2.803, "standard_error": 0.01, "cells": 6}, "reuss_lower_bound_on_youngs_modulus_gpa": 51.342, "neighbours": {"O": {"P": {"number": 0.381, "median_distance_angstrom": 1.559}, "Si": {"number": 1.536, "median_distance_angstrom": 1.618}}, "P": {"O": {"number": 4.0, "median_distance_angstrom": 1.559}}, "Si": {"O": {"number": 4.033, "median_distance_angstrom": 1.618}}}, "spectrum": {"note": "Near and below the gap it includes the defect states that so fast a quench leaves.", "photon_energy_ev": [6.8, 7.3, 7.8, 8.3, 8.8, 9.3, 9.8, 10.3, 10.8], "epsilon_2": [0.007, 0.018, 0.045, 0.084, 0.198, 0.388, 0.732, 1.074, 1.499]}, "notes_on_the_results": {"remarks": ["HSE06's highest filled and lowest empty levels at Γ, which may be a defect's, lie 6.41, 6.09, 6.09, 5.75 eV apart in the cells. It puts the six levels on each side of the gap 1.14 eV further apart, on average, than r²SCAN does.", "Tauc's line is fitted to the cells' mean r²SCAN spectrum of independent electrons, raised by that much, where α is 30,000 to 200,000 cm⁻¹. α first reaches 10,000 cm⁻¹ at 7.80 eV and 100,000 cm⁻¹ at 9.30 eV.", "The cells' own indices are 1.466, 1.460, 1.479, 1.486, and those cells' mean density is 2.273 g/cm³."]}, "run_times": ["melt and quench on the learned potential PET-MAD-S 1.6, 4 runs (96 to 103 atoms): 3,487 to 7,822 s each on 4 vCPUs (AMD EPYC, Intel Xeon).", "r²SCAN+rVV10 relaxation in VASP, 6 runs (96 to 103 atoms): 366 to 611 s each on 16 vCPUs (AMD EPYC, Intel Xeon).", "r²SCAN response to a field in VASP, 4 runs (96 to 99 atoms): 1,470 to 1,872 s each on 16 vCPUs (AMD EPYC).", "r²SCAN response to a field in VASP (again, by damped steps, as the Born charges had missed their sum rule), 2 runs (96 to 99 atoms): 2,274 to 2,673 s each on 16 vCPUs (AMD EPYC).", "r²SCAN+rVV10 force constants in VASP, 4 runs (96 to 99 atoms): 556 to 761 s each on 16 vCPUs (AMD EPYC, Intel Xeon).", "r²SCAN+rVV10 elastic constants in VASP, 6 runs (96 to 103 atoms): 757 to 1,078 s each on 16 vCPUs (AMD EPYC, Intel Xeon).", "HSE06 levels in VASP, 4 runs (96 to 99 atoms): 127 to 220 s each on 16 vCPUs (AMD EPYC, Intel Xeon).", "r²SCAN optical spectrum in VASP, 4 runs (96 to 99 atoms): 426 to 632 s each on 16 vCPUs (AMD EPYC, Intel Xeon).", "melt and quench on the learned potential PET-MAD-S 1.6 (with VASP's single points, to correct its pressure), 2 runs (96 atoms): 4,314 to 6,016 s each on 4 vCPUs (AMD EPYC)."]}